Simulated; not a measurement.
{"formula": "FeNi2RhN", "space_group": "P4/mmm", "property": "relaxed structure and formation energy", "method": {"name": "r²SCAN", "program": "dft", "known_error": "On magnetic metals in our tests, it missed measured formation enthalpies by 0.08 eV per atom and volumes by 2% on average. Its competing phases and elements may have used any of our builds. Put on one zero, their energies agreed within 0.13 meV per atom in nine of ten, but about one magnetic run in fifty ended in another state."}, "notes": ["A learned potential took the relaxation's first steps, and DFT finished it. No distortion of lower symmetry was looked for, except any that an order of spins or orbitals brings, so the crystal may be unstable against one.", "The hull is built from a list of measured and predicted phases of these elements, in the same method. Most of those were relaxed by a learned potential and then loosely by DFT, which in a few left the potential's cell as it was.", "In our tests the cohesive energies of 22 transition metals missed by 0.4 eV per atom on average, and a compound carries its elements' errors in proportion.", "The states at the Fermi level are averaged over about 0.1 eV.", "Our list of phases has no other structure of this formula, so none was compared.", "The calculation leaves out spin–orbit coupling, which is strong on Rh, and can change or remove the moments, and with them the order and any gap.", "r²SCAN can give a metal moments that are too large, or that the real one lacks, and can choose the wrong order."], "structure": {"cell": {"a": 3.749, "c": 3.858}, "sites": [["Fe", "1a", 0, 0, 0], ["Ni", "2e", 0, 0.5, 0.5], ["Rh", "1c", 0.5, 0.5, 0], ["N", "1b", 0, 0, 0.5]], "relaxed_in": "r²SCAN", "before_relaxation": {"source": "a calculated one from the Alexandria database", "space_group": "P4/mmm", "cell": {"a": 3.783, "c": 3.853}, "sites": [["Fe", "1a", 0, 0, 0], ["Ni", "2e", 0, 0.5, 0.5], ["Rh", "1c", 0.5, 0.5, 0], ["N", "1b", 0, 0, 0.5]]}}, "values": {"formation_energy_eV_per_atom": -0.053, "energy_above_hull_meV_per_atom": 59, "cohesive_energy_eV_per_atom": 4.89, "band_gap_eV": 0.0, "states_at_fermi_level_per_eV_per_atom": 0.78, "unenhanced_sommerfeld_coefficient_mJ_per_K2_per_mol_of_atoms": 1.83, "density_g_per_cm3": 8.88, "volume_Å3_per_atom": 10.85, "magnetic_order": "ferromagnetic", "kind_of_order_is_decided_in_this_method": true, "net_moment_μB_per_formula_unit": 5.11, "dimensions_of_bonding": 3, "is_polar": false, "nearest_neighbours_Å": {"Ni–N": 1.87, "Fe–N": 1.93, "Fe–Rh": 2.65}, "neighbours": {"Fe": "2 N at 1.93 Å (180° apart), 4 Rh at 2.65 Å and 8 Ni at 2.69 Å", "Ni": "2 N at 1.87 Å (180° apart), 4 Ni at 2.65 Å, 4 Fe at 2.69 Å and 4 Rh at 2.69 Å", "Rh": "4 Fe at 2.65 Å and 8 Ni at 2.69 Å [cuboctahedron]", "N": "4 Ni at 1.87 Å and 2 Fe at 1.93 Å [NNi₄Fe₂ octahedron]"}, "shortest_distances_of_other_pairs_Å": {"Fe–Fe": 3.75, "Rh–Rh": 3.75}, "lowest_mixture_of_other_formulas": [{"formula": "FeNi2Rh", "space_group": "P4/mmm", "share_of_atoms": 0.8, "formation_energy_eV_per_atom": -0.135, "structure_is_from": "Alexandria"}, {"formula": "N2", "space_group": "Pa-3", "share_of_atoms": 0.2, "formation_energy_eV_per_atom": -0.016, "structure_is_from": "the Materials Project"}], "energy_above_that_mixture_meV_per_atom": 59}, "notes_on_the_results": {"notes": ["The formation energy is relative to ferromagnetic bcc Fe, ferromagnetic fcc Ni, fcc Rh and N₂ molecules."]}, "run_times": {"relaxation_and_ground_state": ["The learned potential PET-OMat, first guess at the structure, which DFT may not use (5 atoms): 8 s on 4 vCPUs (AMD EPYC).", "r²SCAN single point, 13 runs: from 7 s (5 atoms, 144 k-points, spin-polarised) to 58 s (10 atoms, 432 k-points, spin-polarised, light settings) on 4 vCPUs (Intel Xeon), summing to 5.9 min.", "r²SCAN single point, 4 runs (spin-polarised): from 10 s to 52 s (both of those: 20 atoms, 216 k-points, light settings) on 16 vCPUs, summing to 1.9 min.", "r²SCAN relaxation (5 atoms, 686 k-points, spin-polarised, 5 steps): 24 s on 4 vCPUs (Intel Xeon).", "r²SCAN relaxation, 2 runs (spin-polarised): 19 s (20 atoms, 180 k-points, 6 steps) and 23 s (10 atoms, 392 k-points, 5 steps) on 16 vCPUs.", "r²SCAN single point with band energies (5 atoms, 1,568 k-points, bands at 354 k-points, spin-polarised): 29 s on 16 vCPUs (Intel Xeon).", "Together these used 76 vCPU-minutes."]}}